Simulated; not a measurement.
{"formula": "GdCdTiSbO7", "space_group": "Imma", "property": "relaxed structure and formation energy", "method": {"name": "r²SCAN", "program": "dft", "known_error": "On oxides and halides in our tests, it missed measured formation enthalpies by 0.07 eV per atom and volumes by 1% on average. Its competing phases and elements may have used any of our builds. Put on one zero, their energies agreed within 0.13 meV per atom in nine of ten, but about one magnetic run in fifty ended in another state."}, "notes": ["A learned potential took the relaxation's first steps, and DFT finished it. No distortion of lower symmetry was looked for, except any that an order of spins or orbitals brings, so the crystal may be unstable against one.", "The values with spin–orbit coupling rest on a further run, with no atom moved and the spins started along c. All the others leave it out.", "The hull is built from a list of measured and predicted phases of these elements, in the same method. Most of those were relaxed by a learned potential and then loosely by DFT, which in a few left the potential's cell as it was.", "In our tests the cohesive energies of 22 transition metals missed by 0.4 eV per atom on average, and a compound carries its elements' errors in proportion.", "A label such as O1 counts that element's sites, in the structure's order.", "The relaxed crystal is itself among the listed phases, one from the Materials Project.", "In a wide-gap oxide of Ti, V, Nb, Ta, Mo or W, the gap in r²SCAN is typically 0 to 15% below the measured edge of absorption, by our tests.", "r²SCAN can choose the wrong magnetic order, or give one to a crystal that really has none."], "structure": {"cell": {"a": 7.156, "b": 7.381, "c": 10.197}, "sites": [["Gd", "4a", 0, 0, 0], ["Cd", "4c", 0.25, 0.25, 0.25], ["Ti", "4d", 0.25, 0.25, 0.75], ["Sb", "4b", 0, 0, 0.5], ["O", "4e", 0, 0.25, 0.1266], ["O", "4e", 0, 0.25, 0.4222], ["O", "4e", 0, 0.25, 0.8234], ["O", "16j", 0.203, 0.0567, 0.6223]], "relaxed_in": "r²SCAN", "before_relaxation": {"source": "a calculated one from the Materials Project", "space_group": "Imma", "cell": {"a": 7.22, "b": 7.478, "c": 10.301}, "sites": [["Gd", "4a", 0, 0, 0], ["Cd", "4c", 0.25, 0.25, 0.25], ["Ti", "4d", 0.25, 0.25, 0.75], ["Sb", "4b", 0, 0, 0.5], ["O", "4e", 0, 0.25, 0.1245], ["O", "4e", 0, 0.25, 0.4216], ["O", "4e", 0, 0.25, 0.8231], ["O", "16j", 0.2039, 0.057, 0.6222]]}}, "values": {"formation_energy_eV_per_atom": -2.595, "energy_above_hull_meV_per_atom": 0, "cohesive_energy_eV_per_atom": 5.52, "band_gap_eV": 3.3, "gap_is_direct": false, "least_direct_gap_eV": 3.43, "density_g_per_cm3": 6.8, "volume_Å3_per_atom": 12.24, "magnetic_order": "antiferromagnetic", "kind_of_order_is_decided_in_this_method": true, "net_moment_μB_per_formula_unit": 0.0, "formation_energy_with_spin_orbit_eV_per_atom": -2.591, "band_gap_with_spin_orbit_eV": 3.29, "dimensions_of_bonding": 3, "is_polar": false, "nearest_neighbours_Å": {"Ti–O": 1.94, "Sb–O": 1.96, "Cd–O": 2.19, "Gd–O": 2.25}, "neighbours": {"Gd": "8 O (2 at 2.25, 4 at 2.50 and 2 at 2.58 Å)", "Cd": "8 O (2 at 2.19, 2 at 2.51 and 4 at 2.63 Å, the nearest two 180° apart)", "Ti": "6 O (2 at 1.94 and 4 at 1.96 Å) [TiO₆ octahedron, angles 84 to 96°]", "Sb": "6 O (4 at 1.96 and 2 at 2.01 Å) [SbO₆ octahedron, angles 84 to 96°]", "O1": "2 Cd at 2.19 Å and 2 Gd at 2.25 Å", "O2": "2 Sb at 2.01 Å (133° apart) and 2 Cd at 2.51 Å", "O3": "2 Ti at 1.94 Å (135° apart) and 2 Gd at 2.58 Å", "O4": "1 Sb at 1.96 Å, 1 Ti at 1.96 Å (Sb–O–Ti 135°), 1 Gd at 2.50 Å and 1 Cd at 2.63 Å"}, "shortest_distances_of_other_pairs_Å": {"Gd–Sb": 3.58, "Cd–Cd": 3.58, "Ti–Ti": 3.58, "Gd–Cd": 3.62, "Gd–Ti": 3.62, "Cd–Sb": 3.62, "Ti–Sb": 3.62, "Gd–Gd": 3.69, "Cd–Ti": 3.69, "Sb–Sb": 3.69}, "lowest_mixture_of_other_formulas": [{"formula": "Cd2Sb2O7", "space_group": "Fd-3m", "share_of_atoms": 0.5, "formation_energy_eV_per_atom": -1.547, "structure_is_from": "the Materials Project"}, {"formula": "Gd2Ti2O7", "space_group": "Fd-3m", "share_of_atoms": 0.5, "formation_energy_eV_per_atom": -3.59, "structure_is_from": "the Materials Project"}], "energy_above_that_mixture_meV_per_atom": -27}, "notes_on_the_results": {"notes": ["Through its 8 O, Gd shares edges with 2 Gd, 4 Cd, 4 Ti and 2 Sb. Through its 8 O, Cd shares edges with 4 Gd, 2 Cd, 2 Ti and 4 Sb. Through its 6 O, Ti shares edges with 4 Gd and 2 Cd, and corners with 2 Ti (Ti–O–Ti 135°) and 4 Sb. Through its 6 O, Sb shares edges with 2 Gd and 4 Cd, and corners with 4 Ti and 2 Sb (Sb–O–Sb 133°).", "The formation energy is relative to ferromagnetic hcp Gd, hcp Cd, ω-Ti (lower in r²SCAN than its usual form), rhombohedral Sb and O₂ molecules.", "Another structure of this formula, one from the Materials Project in space group P4_122, lies 1 meV per atom below the crystal, which counts as a tie, and has nearly the same volume.", "The band gap is indirect, from the zone-boundary point k = (0, 0.5, 0.5) to Γ. The least direct gap lies at the zone-boundary point k = (0, 0.5, 0.5). Here k is in the reciprocal axes of the conventional cell."]}, "run_times": {"relaxation_and_ground_state": ["The learned potential PET-OMat, first guess at the structure, which DFT may not use (22 atoms): 11 s on 4 vCPUs (AMD EPYC).", "r²SCAN single point, 5 runs (22 atoms, spin-polarised): from 26 s (45 k-points, light settings) to 61 s (4×4×4 k-mesh, light settings) on 4 vCPUs (Intel Xeon), summing to 2.9 min.", "r²SCAN single point, 10 runs (spin-polarised): from 6 s (22 atoms, 45 k-points, light settings) to 51 s (44 atoms, 24 k-points, light settings) on 16 vCPUs (Intel Xeon), summing to 5.0 min.", "r²SCAN relaxation (22 atoms, 45 k-points, spin-polarised, 5 steps): 34 s on 16 vCPUs (Intel Xeon).", "r²SCAN single point with band energies, 3 runs (22 atoms, spin-polarised): from 25 s (3×3×3 k-mesh, bands at 12 k-points) to 55 s (144 k-points, bands at 79 k-points) on 16 vCPUs (Intel Xeon), summing to 2.2 min.", "r²SCAN+SOC single point with band energies (22 atoms, 3×3×3 k-mesh, bands at 12 k-points): 20 s on 16 vCPUs (Intel Xeon).", "Together these used 2.4 vCPU-hours."]}}